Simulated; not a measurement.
{"formula": "Pt(NH3)2(OH)Cl·H2O", "space_group": "P2_1/c", "property": "electric field gradients and quadrupole couplings", "method": {"name": "r²SCAN+rVV10", "program": "dft", "known_error": "In our tests on 74 crystals, 83 quadrupole couplings of various elements lay typically 10% from the measured ones, and within 25% four times in five, though small ones can be far off."}, "notes": ["The gradients are for atoms at rest. Vzz is the tensor's principal value of largest size. A coupling is the size of eQVzz/h, for the isotope's tabulated quadrupole moment Q (Stone, IAEA, INDC(NDS)-0833, 2021). A site's number counts its element's sites in the structure's order.", "Spin–orbit coupling is left out, which can move the gradients at and beside Pt. In our tests it moved some heavy elements' by next to nothing, and Bi's in Bi₂Se₃ by over half.", "Our tests had no ²H, and no ¹⁴N in a molecule. Where water or a CH₃, NH₃ or NH₄ group turns, a measured coupling is an average, and can be far smaller.", "The remaining notes are on the crystal's structure and ground state.", "In a crystal of molecules, the gap in r²SCAN+rVV10 was typically 35 to 45% narrower than by G₀W₀ in our tests.", "With spin–orbit coupling a gap in r²SCAN+rVV10 is usually too narrow, so it needn't be nearer the real one than the gap without."], "caution": "Some of these results are doubtful; see the notes after them.", "structure": {"cell": {"a": 7.733, "b": 4.176, "c": 18.868, "beta": 110.03}, "sites": [["N", "4e", 0.1232, 0.1985, 0.1093], ["N", "4e", 0.3031, 0.2419, 0.3766], ["H", "4e", 0.0072, 0.7692, 0.2383], ["H", "4e", 0.0779, -0.0231, 0.0877], ["H", "4e", 0.2221, 0.1602, 0.1606], ["H", "4e", 0.1837, 0.197, 0.5746], ["H", "4e", 0.2596, 0.0308, 0.8591], ["H", "4e", 0.2659, 0.7559, 0.24], ["H", "4e", 0.3572, 0.1405, 0.3394], ["H", "4e", 0.4056, 0.2588, 0.4278], ["H", "4e", 0.4768, 0.6972, 0.2557], ["Pt", "4e", 0.0902, 0.5296, 0.8844], ["O", "4e", 0.0683, 0.5933, 0.221], ["O", "4e", 0.3896, 0.6342, 0.7562], ["Cl", "4e", 0.2671, 0.6936, 0.0041]], "relaxed_in": "r²SCAN+rVV10", "starting_structure": "a calculated one from the Materials Project"}, "values": {"sites": {"N1": {"Vzz_1e21_V_per_m2": -2.68, "asymmetry": 0.17, "isotope": "14N", "quadrupole_coupling_size_MHz": 1.33, "highest_NQR_line_MHz": 1.05}, "N2": {"Vzz_1e21_V_per_m2": -2.51, "asymmetry": 0.16, "isotope": "14N", "quadrupole_coupling_size_MHz": 1.24, "highest_NQR_line_MHz": 0.98}, "H1": {"Vzz_1e21_V_per_m2": 3.15, "asymmetry": 0.09, "isotope": "2H", "quadrupole_coupling_size_MHz": 0.218, "highest_NQR_line_MHz": 0.168}, "H2": {"Vzz_1e21_V_per_m2": 3.27, "asymmetry": 0.05, "isotope": "2H", "quadrupole_coupling_size_MHz": 0.226, "highest_NQR_line_MHz": 0.172}, "H3": {"Vzz_1e21_V_per_m2": 3.36, "asymmetry": 0.05, "isotope": "2H", "quadrupole_coupling_size_MHz": 0.232, "highest_NQR_line_MHz": 0.177}, "H4": {"Vzz_1e21_V_per_m2": 3.15, "asymmetry": 0.06, "isotope": "2H", "quadrupole_coupling_size_MHz": 0.218, "highest_NQR_line_MHz": 0.166}, "H5": {"Vzz_1e21_V_per_m2": 3.29, "asymmetry": 0.04, "isotope": "2H", "quadrupole_coupling_size_MHz": 0.227, "highest_NQR_line_MHz": 0.172}, "H6": {"Vzz_1e21_V_per_m2": 2.39, "asymmetry": 0.17, "isotope": "2H", "quadrupole_coupling_size_MHz": 0.165, "highest_NQR_line_MHz": 0.131}, "H7": {"Vzz_1e21_V_per_m2": 3.12, "asymmetry": 0.05, "isotope": "2H", "quadrupole_coupling_size_MHz": 0.216, "highest_NQR_line_MHz": 0.165}, "H8": {"Vzz_1e21_V_per_m2": 3.3, "asymmetry": 0.04, "isotope": "2H", "quadrupole_coupling_size_MHz": 0.228, "highest_NQR_line_MHz": 0.173}, "H9": {"Vzz_1e21_V_per_m2": 3.53, "asymmetry": 0.14, "isotope": "2H", "quadrupole_coupling_size_MHz": 0.244, "highest_NQR_line_MHz": 0.191}, "Pt": {"Vzz_1e21_V_per_m2": null}, "O1": {"Vzz_1e21_V_per_m2": -10.1, "asymmetry": 0.82, "isotope": "17O", "quadrupole_coupling_size_MHz": 6.24, "highest_NQR_line_MHz": 1.7}, "O2": {"Vzz_1e21_V_per_m2": -12.4, "asymmetry": 0.8, "isotope": "17O", "quadrupole_coupling_size_MHz": 7.66, "highest_NQR_line_MHz": 2.09}, "Cl": {"Vzz_1e21_V_per_m2": 18.0, "asymmetry": 0.16, "Vzz_axis": "towards a neighbouring Pt", "isotope": "35Cl", "quadrupole_coupling_size_MHz": 35.5, "highest_NQR_line_MHz": 17.8}}}, "ground_state": {"method": "r²SCAN+rVV10", "program": "dft", "energy_above_hull_meV_per_atom": 62, "magnetic_order": "none"}, "notes_on_the_results": {"notes": ["In 10²¹ V/m², Vzz comes out as −18.2 (asymmetry 0.33) at Pt. That isn't given as a value, since it's what is left of large parts that cancel, on which our codes have disagreed.", "By Löwdin's projections, Cl's p orbital along the axis of Vzz holds 1.64 electrons, and the two across it 1.94 each on average. These counts move charge from anions to cations, so they compare only between sites with like neighbours, and to about 0.03 electron. In our tests such counts followed large changes of a gradient, but not always those of about 10%.", "Where the asymmetry is near 1, Vzz's sign and axis say little."]}, "run_times": {"this_property": ["r²SCAN+rVV10 single point with electric field gradients (60 atoms, 80 k-points): 26 s on 16 vCPUs (Intel Xeon).", "r²SCAN+rVV10 single point (60 atoms, 80 k-points): 27 s on 16 vCPUs (AMD EPYC).", "Together these used 14 vCPU-minutes."]}}